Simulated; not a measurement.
{"material": "amorphous Ta₀.₆Al₀.₄O₂.₁ on SiGe", "family": "amorphous insulators on silicon, germanium and other cubic channels", "design": {"channel": "SiGe", "host": "Ta", "guest": "Al", "share": 0.4, "nitrogen": 0}, "what": "one periodic stack of amorphous Ta₀.₆Al₀.₄O₂.₁ and SiGe(001), with two interfaces", "formula": "Al16Ta24Ge44O100Si44", "method": "A stack is periodic, with two abrupt interfaces on SiGe(001), and has no native oxide, interlayer, hydrogen or fixed charge. The insulator has just enough extra anions to take the electrons of the faces' cut bonds. The channel is an unstrained, ordered cell of eight atoms, and not a random alloy. The insulator was melted and quenched between the faces by the learned potential PET-MAD, with every mass set to 25 u, under restraints that keep the channel whole, its back bonds free of anions, the anions apart and the film unpolarised. Then r²SCAN relaxed it for up to about eight steps at one k-point, with the channel's inner planes held, and lined up the two sides by the potentials at their atoms. The insulator's edges are medians over 6 cells of the glass alone, which PET-MAD quenched and r²SCAN relaxed. They are from PBE0 with 1/ε∞ of exact exchange, in one snapshot of PET-MAD's zero-point and 300 K vibrations. The channel's edges are HSE06's at r²SCAN's lattice, with the valence edge raised as spin–orbit coupling raises r²SCAN's. The code is our DFT code, but for the channel's lattice and spin–orbit shift and the glass's ε∞, which are VASP's.", "check_against_measurements": {"summary": "This method failed its check, against internal photoemission from one group on 12 channels and photoemission from seven groups on silicon. Between channels, a change in the insulator's conduction edge over the channel's valence edge was 0.68 eV off (root mean square), where 0.5 was allowed and predicting no change gives 0.70. A change of insulator was 0.69 eV off for electrons, against 0.64, and 0.87 for holes, against 0.92. Without silica, both were about twice as far off as predicting no change. Against internal photoemission, the conduction edges of insulators other than silica lay 0.5 eV too low on silicon, on average, and 0.5 eV too high on germanium. Barriers for holes were 0.7 eV too high on average, and Al₂O₃'s and HfO₂'s on silicon 0.9 to 2.3 eV too high. Nine of the alloy channels weren't compared, SiGe among them. The channel's gap, which the barrier for electrons subtracts, is unchecked, as are the density, the permittivity and the bonds.", "properties": {}}, "caveats": ["The potential feels no long-range field, and it sets where the ions near the interface end up, and so the interface's dipole. Melting eight pairs again in r²SCAN moved their mean barriers by up to 0.7 eV, and the standard errors leave that out.", "A stack has a gap if r²SCAN gives it over 0.3 eV at its one k-point. The others are averaged in, and the mean is unsound if they are the majority.", "By our own rule, a cell is partly crystallised if its cations' strongest Bragg peak is over half a perfect crystal's. Glassy ones have 0.15 to 0.4 of it, and some lie between.", "The hybrid's gaps of these glasses can miss those of real films by about 2 eV either way. Silica's is 9.9 eV against a measured 8.9 (Afanas'ev and Stesmans, 2000)."], "this_stack": {"electron_barrier_ev": 1.783, "hole_barrier_ev": 3.703, "r2scan_gap_at_one_k_point_ev": 1.124}, "mean_of_all_stacks": {"electron_barrier_ev": 1.438, "hole_barrier_ev": 4.049, "percent_with_a_gap": 100.0}, "partly_crystallised": false, "strongest_bragg_peak_of_the_cations": 0.185, "mean_atom_of_the_channel_faces": {"bonds_to_insulator_anions": 2.062, "bonds_to_insulator_cations": 0.0, "bonds_along_the_face": 0.0, "share_with_under_four_bonds": 0.0}, "largest_force_left_ev_angstrom": 0.359, "quench_ps": 13.8, "structure_from_learned_potential": {"lattice_angstrom": [[11.106, 0.0, 0.0], [0.0, 11.106, 0.0], [0.0, 0.0, 31.085]], "sites_fractional": [["Si", 0.0367, 0.0252, 0.453], ["Ge", 0.2413, 0.2379, 0.4377], ["Si", 0.9781, 0.4884, 0.4377], ["Ge", 0.2655, 0.76, 0.4521], ["Si", 0.4663, 0.983, 0.4565], ["Ge", 0.7794, 0.2824, 0.4462], ["Si", 0.5287, 0.5231, 0.4536], ["Ge", 0.7377, 0.7332, 0.4464], ["Si", 0.115, 0.3736, 0.3978], ["Ge", 0.383, 0.1111, 0.4008], ["Si", 0.124, 0.8762, 0.4061], ["Ge", 0.3854, 0.6217, 0.4063], ["Si", 0.6182, 0.3787, 0.4051], ["Ge", 0.8901, 0.1253, 0.4062], ["Si", 0.614, 0.8814, 0.409], ["Ge", 0.8702, 0.6272, 0.3967], ["Si", 0.9996, 0.2462, 0.3556], ["Ge", 0.2452, 0.996, 0.3574], ["Si", 0.0044, 0.7532, 0.3584], ["Ge", 0.2505, 0.5032, 0.359], ["Si", 0.5032, 0.2486, 0.3592], ["Ge", 0.7468, 0.001, 0.3622], ["Si", 0.5036, 0.7531, 0.3599], ["Ge", 0.7407, 0.4972, 0.3563], ["Si", 0.1223, 0.125, 0.3126], ["Ge", 0.3778, 0.375, 0.3126], ["Si", 0.1223, 0.625, 0.3126], ["Ge", 0.3778, 0.875, 0.3126], ["Si", 0.6223, 0.125, 0.3126], ["Ge", 0.8778, 0.375, 0.3126], ["Si", 0.6223, 0.625, 0.3126], ["Ge", 0.8778, 0.875, 0.3126], ["Si", 0.0027, 0.0, 0.268], ["Ge", 0.2472, 0.25, 0.268], ["Si", 0.0027, 0.5, 0.268], ["Ge", 0.2472, 0.75, 0.268], ["Si", 0.5027, 0.0, 0.268], ["Ge", 0.7472, 0.25, 0.268], ["Si", 0.5027, 0.5, 0.268], ["Ge", 0.7472, 0.75, 0.268], ["Si", 0.1223, 0.375, 0.2233], ["Ge", 0.3778, 0.125, 0.2233], ["Si", 0.1223, 0.875, 0.2233], ["Ge", 0.3778, 0.625, 0.2233], ["Si", 0.6223, 0.375, 0.2233], ["Ge", 0.8778, 0.125, 0.2233], ["Si", 0.6223, 0.875, 0.2233], ["Ge", 0.8778, 0.625, 0.2233], ["Si", 0.0027, 0.25, 0.1786], ["Ge", 0.2472, 0.0, 0.1786], ["Si", 0.0027, 0.75, 0.1786], ["Ge", 0.2472, 0.5, 0.1786], ["Si", 0.5027, 0.25, 0.1786], ["Ge", 0.7472, 0.0, 0.1786], ["Si", 0.5027, 0.75, 0.1786], ["Ge", 0.7472, 0.5, 0.1786], ["Si", 0.1223, 0.125, 0.134], ["Ge", 0.3778, 0.375, 0.134], ["Si", 0.1223, 0.625, 0.134], ["Ge", 0.3778, 0.875, 0.134], ["Si", 0.6223, 0.125, 0.134], ["Ge", 0.8778, 0.375, 0.134], ["Si", 0.6223, 0.625, 0.134], ["Ge", 0.8778, 0.875, 0.134], ["Si", 0.0044, 0.9995, 0.0892], ["Ge", 0.2446, 0.2486, 0.0891], ["Si", 0.0044, 0.5014, 0.0882], ["Ge", 0.2415, 0.749, 0.0895], ["Si", 0.5038, 0.0033, 0.0896], ["Ge", 0.7471, 0.2461, 0.0887], ["Si", 0.5062, 0.499, 0.0893], ["Ge", 0.7481, 0.7453, 0.0885], ["Si", 0.1208, 0.372, 0.0436], ["Ge", 0.378, 0.1274, 0.0456], ["Si", 0.1159, 0.871, 0.0439], ["Ge", 0.3758, 0.6235, 0.0484], ["Si", 0.6237, 0.3723, 0.0441], ["Ge", 0.8798, 0.1208, 0.0452], ["Si", 0.6203, 0.8724, 0.0466], ["Ge", 0.8803, 0.6246, 0.0426], ["Si", 0.9826, 0.2604, 0.0009], ["Ge", 0.2713, 0.9741, 0.0041], ["Si", 0.996, 0.7513, 0.9962], ["Ge", 0.2707, 0.4825, 0.0013], ["Si", 0.4817, 0.2697, 0.0017], ["Ge", 0.7674, 0.9728, 0.0019], ["Si", 0.4784, 0.7643, 0.0062], ["Ge", 0.7734, 0.4732, 0.9984], ["O", 0.2273, 0.013, 0.9533], ["O", 0.8781, 0.3516, 0.9825], ["O", 0.5865, 0.6245, 0.7025], ["O", 0.2705, 0.2612, 0.9313], ["O", 0.2836, 0.7842, 0.595], ["O", 0.9798, 0.9708, 0.4957], ["O", 0.9969, 0.4789, 0.916], ["Al", 0.9068, 0.8559, 0.5246], ["O", 0.0091, 0.1086, 0.7314], ["O", 0.2288, 0.0024, 0.6485], ["O", 0.8996, 0.6733, 0.8784], ["O", 0.7086, 0.287, 0.9095], ["Al", 0.4618, 0.1212, 0.5504], ["O", 0.0548, 0.1842, 0.5581], ["O", 0.1668, 0.5172, 0.6602], ["O", 0.3699, 0.4289, 0.6479], ["Al", 0.9216, 0.7521, 0.6682], ["O", 0.3316, 0.3287, 0.4702], ["O", 0.7532, 0.511, 0.9433], ["O", 0.985, 0.8715, 0.7445], ["O", 0.2251, 0.7147, 0.5057], ["Ta", 0.3191, 0.1156, 0.7578], ["Ta", 0.0774, 0.5774, 0.5322], ["Ta", 0.9805, 0.5012, 0.679], ["O", 0.8426, 0.4791, 0.7117], ["O", 0.4794, 0.0967, 0.7281], ["Ta", 0.627, 0.132, 0.9128], ["O", 0.6339, 0.6188, 0.4645], ["Ta", 0.7915, 0.6515, 0.829], ["O", 0.0202, 0.6522, 0.7074], ["Al", 0.0179, 0.7213, 0.7584], ["O", 0.0434, 0.8528, 0.6622], ["O", 0.2651, 0.2412, 0.7174], ["O", 0.4725, 0.4798, 0.4988], ["O", 0.8206, 0.925, 0.5654], ["O", 0.9319, 0.5268, 0.5521], ["O", 0.1122, 0.1081, 0.8817], ["Ta", 0.8321, 0.4029, 0.9007], ["Ta", 0.1012, 0.9923, 0.6847], ["Ta", 0.272, 0.7288, 0.8283], ["O", 0.928, 0.6149, 0.635], ["Al", 0.1823, 0.8069, 0.5501], ["Ta", 0.6633, 0.7291, 0.6564], ["Al", 0.3009, 0.9437, 0.6025], ["O", 0.2299, 0.9947, 0.7332], ["O", 0.1998, 0.9673, 0.5544], ["O", 0.9125, 0.2913, 0.7828], ["O", 0.3041, 0.8917, 0.8267], ["Al", 0.7273, 0.5903, 0.734], ["O", 0.1844, 0.682, 0.8795], ["Ta", 0.2967, 0.5931, 0.6193], ["Ta", 0.3646, 0.3776, 0.9047], ["O", 0.1526, 0.6094, 0.5859], ["Al", 0.7207, 0.9655, 0.8232], ["O", 0.7424, 0.0742, 0.8649], ["O", 0.8065, 0.4732, 0.8477], ["O", 0.8268, 0.1974, 0.592], ["O", 0.7133, 0.0384, 0.953], ["O", 0.0028, 0.1002, 0.6491], ["Ta", 0.6385, 0.0496, 0.7174], ["Ta", 0.1025, 0.6018, 0.9259], ["Al", 0.4462, 0.9445, 0.8452], ["O", 0.0282, 0.763, 0.5429], ["O", 0.6399, 0.6286, 0.8586], ["O", 0.4942, 0.06, 0.4984], ["O", 0.6751, 0.4665, 0.7671], ["O", 0.6086, 0.8804, 0.718], ["Ta", 0.9509, 0.1004, 0.871], ["O", 0.7387, 0.2433, 0.5001], ["Ta", 0.0655, 0.2652, 0.7584], ["O", 0.7616, 0.0116, 0.767], ["O", 0.4038, 0.3064, 0.7876], ["O", 0.4405, 0.7822, 0.8761], ["Ta", 0.7054, 0.9654, 0.6054], ["O", 0.4006, 0.384, 0.9845], ["Al", 0.4884, 0.2247, 0.8255], ["O", 0.9086, 0.6354, 0.7857], ["O", 0.5908, 0.8452, 0.6157], ["Ta", 0.8489, 0.8126, 0.9098], ["Ta", 0.9881, 0.2268, 0.6099], ["Al", 0.5672, 0.7999, 0.7665], ["O", 0.9202, 0.9667, 0.9069], ["O", 0.9223, 0.265, 0.8814], ["O", 0.6317, 0.0935, 0.5719], ["O", 0.9349, 0.3933, 0.6279], ["O", 0.2416, 0.5054, 0.9435], ["O", 0.9999, 0.748, 0.9412], ["Ta", 0.6923, 0.2611, 0.5567], ["Ta", 0.5423, 0.6759, 0.9042], ["O", 0.7052, 0.219, 0.7265], ["O", 0.3686, 0.8788, 0.4677], ["O", 0.8003, 0.8449, 0.6442], ["O", 0.1606, 0.279, 0.6284], ["O", 0.3816, 0.863, 0.9908], ["O", 0.6879, 0.6999, 0.7784], ["Al", 0.1774, 0.1152, 0.5332], ["O", 0.414, 0.0882, 0.812], ["O", 0.426, 0.7386, 0.7588], ["O", 0.379, 0.6739, 0.6642], ["O", 0.9494, 0.043, 0.8159], ["O", 0.1458, 0.1209, 0.4738], ["O", 0.5333, 0.1953, 0.9616], ["O", 0.0511, 0.5738, 0.4705], ["O", 0.0455, 0.1874, 0.9634], ["O", 0.6887, 0.0547, 0.661], ["O", 0.2789, 0.3999, 0.8558], ["Al", 0.426, 0.6336, 0.7163], ["O", 0.6893, 0.7831, 0.9205], ["O", 0.1503, 0.7117, 0.7892], ["O", 0.7921, 0.705, 0.7001], ["O", 0.7287, 0.4111, 0.5766], ["O", 0.1788, 0.1748, 0.7902], ["O", 0.1071, 0.6351, 0.9886], ["O", 0.7086, 0.6136, 0.6192], ["O", 0.5739, 0.9074, 0.8104], ["Al", 0.9244, 0.0034, 0.7629], ["O", 0.0622, 0.3549, 0.7046], ["Ta", 0.355, 0.3822, 0.5291], ["O", 0.462, 0.526, 0.9075], ["Ta", 0.3056, 0.4444, 0.7907], ["Al", 0.1702, 0.1434, 0.9322], ["O", 0.142, 0.4109, 0.7817], ["O", 0.8869, 0.3951, 0.4617], ["O", 0.809, 0.775, 0.4933], ["Al", 0.8353, 0.5165, 0.5981], ["O", 0.4818, 0.2706, 0.8793], ["O", 0.343, 0.5058, 0.7355], ["O", 0.641, 0.2418, 0.8116], ["O", 0.3618, 0.5849, 0.819], ["O", 0.421, 0.0284, 0.5916], ["O", 0.7958, 0.8349, 0.8441], ["O", 0.3736, 0.5111, 0.574], ["O", 0.5136, 0.0284, 0.8876], ["O", 0.5301, 0.6865, 0.9674], ["Ta", 0.7405, 0.3164, 0.7726], ["O", 0.5153, 0.2802, 0.5511], ["Ta", 0.2378, 0.3596, 0.6715], ["O", 0.1913, 0.4412, 0.5278], ["O", 0.3086, 0.2048, 0.5415], ["O", 0.864, 0.8527, 0.9816]]}, "structure_after_r2scan": {"lattice_angstrom": [[11.106, 0.0, 0.0], [0.0, 11.106, 0.0], [0.0, 0.0, 31.085]], "sites_fractional": [["Si", 0.0385, 0.0319, 0.4496], ["Ge", 0.2398, 0.2447, 0.436], ["Si", 0.9797, 0.493, 0.4353], ["Ge", 0.2695, 0.7719, 0.4503], ["Si", 0.471, 0.9912, 0.453], ["Ge", 0.7821, 0.2881, 0.4467], ["Si", 0.5268, 0.5278, 0.4512], ["Ge", 0.7344, 0.7377, 0.4445], ["Si", 0.1149, 0.3766, 0.3961], ["Ge", 0.3825, 0.1194, 0.3998], ["Si", 0.1257, 0.8797, 0.4051], ["Ge", 0.3825, 0.6276, 0.4061], ["Si", 0.6197, 0.3797, 0.4057], ["Ge", 0.8889, 0.1315, 0.4058], ["Si", 0.6144, 0.8838, 0.4074], ["Ge", 0.8698, 0.6329, 0.3961], ["Si", 0.9998, 0.2479, 0.3546], ["Ge", 0.247, 0.9984, 0.3566], ["Si", 0.0056, 0.7556, 0.3574], ["Ge", 0.2524, 0.5049, 0.3582], ["Si", 0.5056, 0.252, 0.3582], ["Ge", 0.7482, 0.0022, 0.3612], ["Si", 0.5033, 0.7541, 0.3591], ["Ge", 0.7421, 0.4979, 0.3562], ["Si", 0.1223, 0.125, 0.3126], ["Ge", 0.3778, 0.375, 0.3126], ["Si", 0.1223, 0.625, 0.3126], ["Ge", 0.3778, 0.875, 0.3126], ["Si", 0.6223, 0.125, 0.3126], ["Ge", 0.8778, 0.375, 0.3126], ["Si", 0.6223, 0.625, 0.3126], ["Ge", 0.8778, 0.875, 0.3126], ["Si", 0.0027, 0.0, 0.268], ["Ge", 0.2472, 0.25, 0.268], ["Si", 0.0027, 0.5, 0.268], ["Ge", 0.2472, 0.75, 0.268], ["Si", 0.5027, 0.0, 0.268], ["Ge", 0.7472, 0.25, 0.268], ["Si", 0.5027, 0.5, 0.268], ["Ge", 0.7472, 0.75, 0.268], ["Si", 0.1223, 0.375, 0.2233], ["Ge", 0.3778, 0.125, 0.2233], ["Si", 0.1223, 0.875, 0.2233], ["Ge", 0.3778, 0.625, 0.2233], ["Si", 0.6223, 0.375, 0.2233], ["Ge", 0.8778, 0.125, 0.2233], ["Si", 0.6223, 0.875, 0.2233], ["Ge", 0.8778, 0.625, 0.2233], ["Si", 0.0027, 0.25, 0.1786], ["Ge", 0.2472, 0.0, 0.1786], ["Si", 0.0027, 0.75, 0.1786], ["Ge", 0.2472, 0.5, 0.1786], ["Si", 0.5027, 0.25, 0.1786], ["Ge", 0.7472, 0.0, 0.1786], ["Si", 0.5027, 0.75, 0.1786], ["Ge", 0.7472, 0.5, 0.1786], ["Si", 0.1223, 0.125, 0.134], ["Ge", 0.3778, 0.375, 0.134], ["Si", 0.1223, 0.625, 0.134], ["Ge", 0.3778, 0.875, 0.134], ["Si", 0.6223, 0.125, 0.134], ["Ge", 0.8778, 0.375, 0.134], ["Si", 0.6223, 0.625, 0.134], ["Ge", 0.8778, 0.875, 0.134], ["Si", 0.0049, 0.9988, 0.0889], ["Ge", 0.2461, 0.2469, 0.0888], ["Si", 0.0046, 0.5008, 0.0878], ["Ge", 0.243, 0.7468, 0.0894], ["Si", 0.5048, 0.0018, 0.0899], ["Ge", 0.7491, 0.2452, 0.0885], ["Si", 0.5077, 0.4973, 0.0893], ["Ge", 0.7481, 0.7457, 0.0884], ["Si", 0.1215, 0.3706, 0.0428], ["Ge", 0.3795, 0.1231, 0.0449], ["Si", 0.1177, 0.8698, 0.0432], ["Ge", 0.379, 0.6219, 0.0475], ["Si", 0.626, 0.3711, 0.0429], ["Ge", 0.8814, 0.1205, 0.0437], ["Si", 0.6208, 0.873, 0.0457], ["Ge", 0.8781, 0.6225, 0.0417], ["Si", 0.984, 0.2607, 0.9991], ["Ge", 0.2738, 0.9697, 0.0031], ["Si", 0.9994, 0.7453, 0.9968], ["Ge", 0.277, 0.476, 0.0018], ["Si", 0.4859, 0.2638, 0.0015], ["Ge", 0.7684, 0.9712, 0.0009], ["Si", 0.4805, 0.7639, 0.0054], ["Ge", 0.7739, 0.4719, 0.996], ["O", 0.2315, 0.0134, 0.9524], ["O", 0.8808, 0.3521, 0.9794], ["O", 0.619, 0.6441, 0.6986], ["O", 0.2684, 0.262, 0.9253], ["O", 0.3016, 0.8033, 0.5928], ["O", 0.9777, 0.9801, 0.4916], ["O", 0.0044, 0.4772, 0.9141], ["Al", 0.9067, 0.8649, 0.5202], ["O", 0.029, 0.12, 0.7303], ["O", 0.2427, 0.0214, 0.6474], ["O", 0.8901, 0.6688, 0.8773], ["O", 0.7177, 0.2868, 0.9084], ["Al", 0.4718, 0.1309, 0.5461], ["O", 0.0558, 0.1933, 0.556], ["O", 0.2108, 0.5233, 0.6509], ["O", 0.4115, 0.3469, 0.644], ["Al", 0.9496, 0.7646, 0.6648], ["O", 0.3258, 0.3394, 0.469], ["O", 0.7585, 0.5127, 0.9402], ["O", 0.0078, 0.8843, 0.7395], ["O", 0.2309, 0.7246, 0.5037], ["Ta", 0.3373, 0.1334, 0.7539], ["Ta", 0.0807, 0.5878, 0.5283], ["Ta", 0.9975, 0.5097, 0.6785], ["O", 0.8557, 0.4981, 0.7068], ["O", 0.4993, 0.1187, 0.7264], ["Ta", 0.6342, 0.1336, 0.912], ["O", 0.6342, 0.6204, 0.4624], ["Ta", 0.7911, 0.6578, 0.826], ["O", 0.0484, 0.6564, 0.7071], ["Al", 0.0333, 0.7319, 0.758], ["O", 0.0769, 0.8562, 0.6585], ["O", 0.2688, 0.253, 0.716], ["O", 0.4678, 0.489, 0.497], ["O", 0.8344, 0.943, 0.5617], ["O", 0.9396, 0.5345, 0.5507], ["O", 0.118, 0.1021, 0.8808], ["Ta", 0.8407, 0.4024, 0.8986], ["Ta", 0.1169, 0.9997, 0.684], ["Ta", 0.2783, 0.7398, 0.8353], ["O", 0.9524, 0.6249, 0.6333], ["Al", 0.1816, 0.8084, 0.5505], ["Ta", 0.6915, 0.7576, 0.6543], ["Al", 0.3041, 0.9628, 0.5996], ["O", 0.251, 0.0083, 0.7312], ["O", 0.1962, 0.9737, 0.5537], ["O", 0.9399, 0.3066, 0.783], ["O", 0.3295, 0.8971, 0.8299], ["Al", 0.7575, 0.6167, 0.733], ["O", 0.1796, 0.6855, 0.8824], ["Ta", 0.3083, 0.6259, 0.6125], ["Ta", 0.3732, 0.3769, 0.9041], ["O", 0.1605, 0.6492, 0.5794], ["Al", 0.7358, 0.9694, 0.8212], ["O", 0.7535, 0.0782, 0.8626], ["O", 0.8155, 0.4619, 0.8429], ["O", 0.831, 0.189, 0.5943], ["O", 0.721, 0.0371, 0.9506], ["O", 0.0123, 0.1016, 0.6477], ["Ta", 0.6634, 0.0776, 0.7186], ["Ta", 0.1095, 0.5973, 0.9279], ["Al", 0.4616, 0.9763, 0.838], ["O", 0.0272, 0.7719, 0.5361], ["O", 0.6416, 0.6278, 0.8539], ["O", 0.5047, 0.0708, 0.4941], ["O", 0.7082, 0.4965, 0.7695], ["O", 0.6333, 0.9072, 0.7139], ["Ta", 0.9568, 0.0982, 0.8705], ["O", 0.7489, 0.2549, 0.5024], ["Ta", 0.0884, 0.2781, 0.7563], ["O", 0.7824, 0.0203, 0.7665], ["O", 0.4239, 0.326, 0.7839], ["O", 0.4241, 0.7402, 0.8823], ["Ta", 0.7436, 0.0023, 0.6058], ["O", 0.3992, 0.3729, 0.9833], ["Al", 0.5012, 0.2482, 0.8243], ["O", 0.9114, 0.6481, 0.7803], ["O", 0.6248, 0.8844, 0.6175], ["Ta", 0.8499, 0.8102, 0.9108], ["Ta", 0.9987, 0.2326, 0.6097], ["Al", 0.5825, 0.8223, 0.76], ["O", 0.9274, 0.9606, 0.9051], ["O", 0.931, 0.2649, 0.8797], ["O", 0.6377, 0.1052, 0.5713], ["O", 0.9481, 0.4002, 0.6266], ["O", 0.253, 0.5057, 0.9435], ["O", 0.9948, 0.7348, 0.9419], ["Ta", 0.6975, 0.2709, 0.5582], ["Ta", 0.5513, 0.6618, 0.9056], ["O", 0.7283, 0.2419, 0.7366], ["O", 0.3707, 0.891, 0.4659], ["O", 0.834, 0.8687, 0.6421], ["O", 0.1669, 0.2805, 0.6255], ["O", 0.3818, 0.8576, 0.9876], ["O", 0.7004, 0.7251, 0.7749], ["Al", 0.1775, 0.1212, 0.5311], ["O", 0.4295, 0.1108, 0.8091], ["O", 0.4478, 0.7597, 0.7469], ["O", 0.4142, 0.6723, 0.6564], ["O", 0.9663, 0.0431, 0.8151], ["O", 0.1476, 0.1262, 0.4714], ["O", 0.5391, 0.1926, 0.9606], ["O", 0.0572, 0.5783, 0.4673], ["O", 0.0465, 0.1888, 0.9609], ["O", 0.7211, 0.0893, 0.664], ["O", 0.309, 0.4197, 0.8523], ["Al", 0.4569, 0.6448, 0.7099], ["O", 0.6878, 0.7845, 0.9172], ["O", 0.1554, 0.7333, 0.7943], ["O", 0.8213, 0.7289, 0.6978], ["O", 0.741, 0.4165, 0.5809], ["O", 0.1996, 0.1884, 0.7892], ["O", 0.1133, 0.634, 0.9896], ["O", 0.7331, 0.6412, 0.6161], ["O", 0.5855, 0.925, 0.8058], ["Al", 0.945, 0.0135, 0.7616], ["O", 0.0765, 0.368, 0.7022], ["Ta", 0.3569, 0.3869, 0.5276], ["O", 0.4931, 0.5031, 0.9119], ["Ta", 0.3271, 0.4655, 0.7857], ["Al", 0.1724, 0.1421, 0.9313], ["O", 0.1663, 0.4282, 0.7771], ["O", 0.8888, 0.4028, 0.4603], ["O", 0.8029, 0.7845, 0.4913], ["Al", 0.8492, 0.5279, 0.5984], ["O", 0.4879, 0.2666, 0.8795], ["O", 0.3738, 0.517, 0.7299], ["O", 0.6546, 0.2711, 0.8168], ["O", 0.3696, 0.6131, 0.8119], ["O", 0.4242, 0.0409, 0.586], ["O", 0.8022, 0.8362, 0.8421], ["O", 0.3784, 0.5157, 0.5763], ["O", 0.5254, 0.0271, 0.8854], ["O", 0.5376, 0.6834, 0.9678], ["Ta", 0.7662, 0.3458, 0.7822], ["O", 0.5219, 0.2901, 0.5475], ["Ta", 0.2668, 0.3587, 0.6644], ["O", 0.1955, 0.454, 0.5293], ["O", 0.3106, 0.2116, 0.5376], ["O", 0.8611, 0.849, 0.9795]]}, "definitions": "The barrier for holes is the channel's valence edge less the insulator's, and that for electrons is the insulator's conduction edge less the channel's. By our own rule, the glass's valence edge passes over one filled level for every 20 anions, which in oxides usually puts it 0.2 to 0.7 eV under the highest, and with nitrogen can put it further. Its conduction edge passes over up to as many empty levels that are spread over fewer than ten atoms.", "run_times": ["r²SCAN and HSE06 on the channel's crystal in our DFT code (8 atoms): 40 s on 16 vCPUs (AMD EPYC).", "melt, quench and vibrations of the glass with PET-MAD, 6 runs (105 atoms): 1,544 to 1,998 s each on 4 vCPUs (AMD EPYC, Intel Xeon).", "r²SCAN relaxation of the glass in our DFT code, 6 runs (105 atoms): 143 to 488 s each on 16 vCPUs (AMD EPYC).", "levels of the glass in our DFT code, once with HSE06 and twice with dielectric-dependent PBE0, 6 runs (105 atoms): 181 to 343 s each on 16 vCPUs (AMD EPYC).", "melt and quench of the insulator on the channel with PET-MAD, 10 runs (228 atoms): 685 to 3,094 s each on 16 vCPUs (AMD EPYC, Intel Xeon).", "r²SCAN relaxation of the stack in our DFT code, 10 runs (228 atoms): 155 to 822 s each on 16 vCPUs (AMD EPYC, Intel Xeon)."]}